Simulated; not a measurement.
{"formula": "Ta3C2", "space_group": "R-3m", "property": "electric field gradients and quadrupole couplings", "method": {"name": "r²SCAN", "program": "dft", "known_error": "In our tests on 74 crystals, 83 quadrupole couplings of various elements lay typically 10% from the measured ones, and within 25% four times in five, though small ones can be far off."}, "notes": ["The gradients are for atoms at rest. Vzz is the tensor's principal value of largest size. A coupling is the size of eQVzz/h, for the isotope's tabulated quadrupole moment Q (Stone, IAEA, INDC(NDS)-0833, 2021). A site's number counts its element's sites in the structure's order.", "Spin–orbit coupling is left out, which can move the gradients at and beside Ta. In our tests it moved some heavy elements' by next to nothing, and Bi's in Bi₂Se₃ by over half."], "caution": "Some of these results are doubtful; see the notes after them.", "structure": {"cell": {"a": 3.134, "c": 22.418}, "sites": [["Ta", "3a", 0, 0, 0], ["Ta", "6c", 0, 0, 0.2207], ["C", "6c", 0, 0, 0.3919]], "relaxed_in": "r²SCAN", "starting_structure": "a calculated one from the Alexandria database"}, "values": {"sites": {"Ta1": {"Vzz_1e21_V_per_m2": -4.29, "asymmetry": 0.0, "Vzz_axis": "along c", "isotope": "181Ta", "quadrupole_coupling_size_MHz": 329, "highest_NQR_line_MHz": 70.5}, "Ta2": {"Vzz_1e21_V_per_m2": -6.17, "asymmetry": 0.0, "Vzz_axis": "along c", "isotope": "181Ta", "quadrupole_coupling_size_MHz": 473, "highest_NQR_line_MHz": 101}, "C": {"Vzz_1e21_V_per_m2": -0.06, "asymmetry": 0.0}}}, "ground_state": {"method": "r²SCAN", "program": "dft", "energy_above_hull_meV_per_atom": 3, "magnetic_order": "none"}, "notes_on_the_results": {"notes": ["By Löwdin's projections, Ta1's d orbitals hold 3.80 electrons, and dxy + dx²−y² − (dxz + dyz)/2 − dz² is −0.02, with z along the axis of Vzz; Ta2's d orbitals hold 3.88 electrons, and dxy + dx²−y² − (dxz + dyz)/2 − dz² is −0.07, with z along the axis of Vzz. These counts move charge from anions to cations, so they compare only between sites with like neighbours, and to about 0.03 electron. A positive imbalance makes Vzz more positive, but uneven p orbitals, which aren't counted, often outweigh it.", "At C, a coarser mesh of k-points may change the gradient by up to a quarter, or by 0.04 × 10²¹ V/m² where it is small."]}, "run_times": {"this_property": ["r²SCAN single point with electric field gradients (5 atoms, 8,000 k-points): 8 s on 16 vCPUs (AMD EPYC).", "r²SCAN single point with electric field gradients (5 atoms, 3,200 k-points): 10 s on 4 vCPUs (AMD EPYC).", "r²SCAN single point (5 atoms, 1,728 k-points): 9 s on 4 vCPUs (AMD EPYC).", "Together these used 3.4 vCPU-minutes."]}}